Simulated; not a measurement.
{"formula": "In2Se2S", "space_group": "C2/m", "property": "band gap under pressure", "method": {"name": "r²SCAN+rVV10, from cells of slightly less and more volume with the shape and atoms relaxed, at 0 K", "program": "dft", "known_error": "In our tests of r²SCAN on nine mostly stiff crystals without moments, the gap's dE/d ln V was on average 1.0 eV from the measured one and its dE/dP 7 meV per GPa, though a soft crystal's error per GPa can be many times that."}, "notes": ["Its molecules, chains or layers are only weakly bound to one another, so the modulus, and any slope per GPa, is rough.", "The remaining notes are on the crystal's structure and ground state.", "The gap in r²SCAN+rVV10 is typically 20 to 30% too narrow, by our tests."], "caution": "Some of these results are doubtful; see the notes after them.", "structure": {"cell": {"a": 20.118, "b": 3.967, "c": 6.797, "beta": 88.14}, "sites": [["In", "4i", 0.1189, 0, 0.4444], ["In", "4i", 0.3357, 0, -0.0011], ["Se", "4i", 0.1009, 0, 0.8141], ["Se", "4i", 0.4396, 0, 0.7226], ["S", "4i", 0.2209, 0, 0.2099]], "relaxed_in": "r²SCAN+rVV10", "starting_structure": "a calculated one from the Alexandria database"}, "values": {"gap_slope_with_pressure_meV_per_GPa": -15.9, "gap_slope_with_log_volume_eV": 0.3, "least_direct_gap_slope_with_log_volume_eV": -0.49, "hydrostatic_bulk_modulus_GPa": 19.0}, "ground_state": {"method": "r²SCAN+rVV10", "program": "dft", "energy_above_hull_meV_per_atom": 45, "band_gap_eV": 1.55, "magnetic_order": "none"}, "notes_on_the_results": {"notes": ["With 2% less and more volume (steps of 0.02 in ln V), and the shape and atoms relaxed, the pressure changes by +0.38 and −0.39 GPa, which is a bulk modulus of 19.0 GPa. Each 1% of volume changes a by 0.67%, b by 0.11% and c by 0.23%, and the angles too.", "The r²SCAN+rVV10 gap changes by −5 meV when squeezed and by +7 meV when stretched, so dE/d ln V is 0.30 eV and dE/dP is −15.9 meV per GPa.", "The least direct gap changes by +10 meV when squeezed and by −9 meV when stretched, so its dE/d ln V is −0.49 eV and its dE/dP is 25.6 meV per GPa.", "A slope of under 1 eV in the volume is within the method's error, so even its sign is unsure.", "The remaining notes are on the crystal's structure and ground state.", "The crystal's relaxation moved far from the starting structure."]}, "run_times": {"this_property": ["r²SCAN+rVV10 relaxation in a fixed cell, 9 runs (10 atoms, 144 k-points): from 14 s (3 steps) to 26 s (6 steps) on 16 vCPUs (AMD EPYC), summing to 3.0 min.", "r²SCAN+rVV10 single point with band energies, 3 runs (10 atoms, 36 k-points, bands at 35 k-points): 12 to 18 s each on 4 vCPUs (AMD EPYC), summing to 47 s.", "Together these used 52 vCPU-minutes."]}}